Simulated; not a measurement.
{"series": "Ions by the loss of Cl from SiClBrX, in the gas", "what_changes": "the ligand X", "about": "These values are gathered from the members' own records, and the series may have further members that aren't given here. A pair of members is compared in the methods that have both. The methods disagree on it if two put it in opposite orders, each by more than any stated margin, and it's otherwise too close to tell if one is within that margin. Signs are counted likewise. A percentage is null where the mean size is within the margin. Agreement between methods doesn't show that they're right.", "quantities": [{"quantity": "the threshold at 0 K of dissociative attachment, with the electron on what is lost, in eV", "methods_and_checks": ["A threshold is the least energy that an electron has to bring for the parts at rest, with no barrier or resonance calculated, and a negative one means that the step gives out energy. Single points in PySCF, in a triple-zeta basis with diffuse functions (quadruple zeta for CCSD(T)), on ωB97X-D3(BJ) structures, with a shared spin–orbit shift and, unless the value is vertical, zero-point energy. A member may never have been made. Each ion has the lowest form that any start reached. Other isomers weren't searched for, and may lie lower. Thresholds of attachment aren't checked against measurements."], "members": [{"member": "e⁻ + SiHClBr → SiHBr + Cl⁻ (X = H)", "ωB97M-V": -0.35, "PBE0-D3(BJ)": -0.02, "r²SCAN-D4": 0.08, "B2GP-PLYP-D3(BJ)": -0.16, "CCSD(T)": -0.26}, {"member": "e⁻ + SiFClBr → SiFBr + Cl⁻ (X = F)", "ωB97M-V": -0.95, "PBE0-D3(BJ)": -0.59, "r²SCAN-D4": -0.48, "B2GP-PLYP-D3(BJ)": -0.74, "CCSD(T)": -0.8}, {"member": "e⁻ + SiClBrI → SiBrI + Cl⁻ (X = I)", "ωB97M-V": -0.77, "PBE0-D3(BJ)": -0.47, "r²SCAN-D4": -0.4, "B2GP-PLYP-D3(BJ)": -0.6, "CCSD(T)": -0.68}], "agreement": {"margin": 0.05, "all methods": {"on_each_member's_sign": {"agree": 2, "disagree": 1}, "on_each_pair's_order": {"agree": 3, "disagree": 0}}, "PBE0-D3(BJ) against ωB97M-V": {"on_each_member's_sign": {"agree": 2, "disagree": 0, "too_close_to_tell": 1}, "on_each_pair's_order": {"agree": 3, "disagree": 0}, "mean_difference": 0.33, "mean_absolute_difference_as_percent_of_the_mean_size": 47.8, "mean_absolute_difference_in_changes_between_members_as_percent_of_their_mean_size": 10.0}, "r²SCAN-D4 against ωB97M-V": {"on_each_member's_sign": {"agree": 2, "disagree": 1}, "on_each_pair's_order": {"agree": 3, "disagree": 0}, "mean_difference": 0.423, "mean_absolute_difference_as_percent_of_the_mean_size": 61.4, "mean_absolute_difference_in_changes_between_members_as_percent_of_their_mean_size": 16.7}, "B2GP-PLYP-D3(BJ) against ωB97M-V": {"on_each_member's_sign": {"agree": 3, "disagree": 0}, "on_each_pair's_order": {"agree": 3, "disagree": 0}, "mean_difference": 0.19, "mean_absolute_difference_as_percent_of_the_mean_size": 27.5, "mean_absolute_difference_in_changes_between_members_as_percent_of_their_mean_size": 6.7}, "CCSD(T) against ωB97M-V": {"on_each_member's_sign": {"agree": 3, "disagree": 0}, "on_each_pair's_order": {"agree": 3, "disagree": 0}, "mean_difference": 0.11, "mean_absolute_difference_as_percent_of_the_mean_size": 15.9, "mean_absolute_difference_in_changes_between_members_as_percent_of_their_mean_size": 10.0}}}, {"quantity": "the threshold at 0 K of dissociative ionisation, in eV", "methods_and_checks": ["A threshold is the least energy that an electron has to bring for the parts at rest, with no barrier or resonance calculated, and a negative one means that the step gives out energy. Single points in PySCF, in a triple-zeta basis with diffuse functions (quadruple zeta for CCSD(T)), on ωB97X-D3(BJ) structures, with a shared spin–orbit shift and, unless the value is vertical, zero-point energy. A member may never have been made. Each ion has the lowest form that any start reached. Other isomers weren't searched for, and may lie lower. The check that follows covers only the members that are marked as within it. On 16 measured thresholds of dissociative ionisation (of halomethanes, three hydrides and three carbonyls), ωB97M-V is off by a mean of 0.25 eV (2.1%), which passes the limit of 3% that was set beforehand, as do its trends."], "members": [{"member": "e⁻ + SiHClBr → SiHBr⁺ + Cl + 2 e⁻ (X = H)", "ωB97M-V": 12.24, "PBE0-D3(BJ)": 12.37, "r²SCAN-D4": 12.41, "B2GP-PLYP-D3(BJ)": 12.22, "CCSD(T)": 12.3}, {"member": "e⁻ + SiFClBr → SiFBr⁺ + Cl + 2 e⁻ (X = F)", "ωB97M-V": 12.52, "PBE0-D3(BJ)": 12.65, "r²SCAN-D4": 12.68, "B2GP-PLYP-D3(BJ)": 12.52, "CCSD(T)": 12.59}, {"member": "e⁻ + SiClBrI → SiBrI⁺ + Cl + 2 e⁻ (X = I)", "ωB97M-V": 11.81, "PBE0-D3(BJ)": 11.87, "r²SCAN-D4": 11.88, "B2GP-PLYP-D3(BJ)": 11.75, "CCSD(T)": 11.79}], "agreement": {"margin": 0.05, "all methods": {"on_each_member's_sign": {"agree": 3, "disagree": 0}, "on_each_pair's_order": {"agree": 3, "disagree": 0}}, "PBE0-D3(BJ) against ωB97M-V": {"on_each_member's_sign": {"agree": 3, "disagree": 0}, "on_each_pair's_order": {"agree": 3, "disagree": 0}, "mean_difference": 0.107, "mean_absolute_difference_as_percent_of_the_mean_size": 0.9, "mean_absolute_difference_in_changes_between_members_as_percent_of_their_mean_size": 9.9}, "r²SCAN-D4 against ωB97M-V": {"on_each_member's_sign": {"agree": 3, "disagree": 0}, "on_each_pair's_order": {"agree": 3, "disagree": 0}, "mean_difference": 0.133, "mean_absolute_difference_as_percent_of_the_mean_size": 1.1, "mean_absolute_difference_in_changes_between_members_as_percent_of_their_mean_size": 14.1}, "B2GP-PLYP-D3(BJ) against ωB97M-V": {"on_each_member's_sign": {"agree": 3, "disagree": 0}, "on_each_pair's_order": {"agree": 3, "disagree": 0}, "mean_difference": -0.0267, "mean_absolute_difference_as_percent_of_the_mean_size": 0.2, "mean_absolute_difference_in_changes_between_members_as_percent_of_their_mean_size": 8.5}, "CCSD(T) against ωB97M-V": {"on_each_member's_sign": {"agree": 3, "disagree": 0}, "on_each_pair's_order": {"agree": 3, "disagree": 0}, "mean_difference": 0.0367, "mean_absolute_difference_as_percent_of_the_mean_size": 0.4, "mean_absolute_difference_in_changes_between_members_as_percent_of_their_mean_size": 12.7}}}, {"quantity": "the threshold at 0 K of dissociative attachment, with the electron on what remains, in eV", "methods_and_checks": ["A threshold is the least energy that an electron has to bring for the parts at rest, with no barrier or resonance calculated, and a negative one means that the step gives out energy. Single points in PySCF, in a triple-zeta basis with diffuse functions (quadruple zeta for CCSD(T)), on ωB97X-D3(BJ) structures, with a shared spin–orbit shift and, unless the value is vertical, zero-point energy. A member may never have been made. Each ion has the lowest form that any start reached. Other isomers weren't searched for, and may lie lower. Thresholds of attachment aren't checked against measurements."], "members": [{"member": "e⁻ + SiHClBr → SiHBr⁻ + Cl (X = H)", "ωB97M-V": 2.04, "PBE0-D3(BJ)": 2.08, "r²SCAN-D4": 2.15, "B2GP-PLYP-D3(BJ)": 2.08, "CCSD(T)": 1.97}, {"member": "e⁻ + SiFClBr → SiFBr⁻ + Cl (X = F)", "ωB97M-V": 1.81, "PBE0-D3(BJ)": 1.87, "r²SCAN-D4": 1.99, "B2GP-PLYP-D3(BJ)": 1.86, "CCSD(T)": 1.8}, {"member": "e⁻ + SiClBrI → SiBrI⁻ + Cl (X = I)", "ωB97M-V": 1.28, "PBE0-D3(BJ)": 1.34, "r²SCAN-D4": 1.41, "B2GP-PLYP-D3(BJ)": 1.32, "CCSD(T)": 1.22}], "agreement": {"margin": 0.05, "all methods": {"on_each_member's_sign": {"agree": 3, "disagree": 0}, "on_each_pair's_order": {"agree": 3, "disagree": 0}}, "PBE0-D3(BJ) against ωB97M-V": {"on_each_member's_sign": {"agree": 3, "disagree": 0}, "on_each_pair's_order": {"agree": 3, "disagree": 0}, "mean_difference": 0.0533, "mean_absolute_difference_as_percent_of_the_mean_size": 3.1, "mean_absolute_difference_in_changes_between_members_as_percent_of_their_mean_size": 2.6}, "r²SCAN-D4 against ωB97M-V": {"on_each_member's_sign": {"agree": 3, "disagree": 0}, "on_each_pair's_order": {"agree": 3, "disagree": 0}, "mean_difference": 0.14, "mean_absolute_difference_as_percent_of_the_mean_size": 8.2, "mean_absolute_difference_in_changes_between_members_as_percent_of_their_mean_size": 9.2}, "B2GP-PLYP-D3(BJ) against ωB97M-V": {"on_each_member's_sign": {"agree": 3, "disagree": 0}, "on_each_pair's_order": {"agree": 3, "disagree": 0}, "mean_difference": 0.0433, "mean_absolute_difference_as_percent_of_the_mean_size": 2.5, "mean_absolute_difference_in_changes_between_members_as_percent_of_their_mean_size": 1.3}, "CCSD(T) against ωB97M-V": {"on_each_member's_sign": {"agree": 3, "disagree": 0}, "on_each_pair's_order": {"agree": 3, "disagree": 0}, "mean_difference": -0.0467, "mean_absolute_difference_as_percent_of_the_mean_size": 2.7, "mean_absolute_difference_in_changes_between_members_as_percent_of_their_mean_size": 7.9}}}]}